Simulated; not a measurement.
{"formula": "Cs3SrNi2F9", "space_group": "P-3m1", "property": "magnetic ground state among collinear orders", "method": {"name": "r²SCAN+U (U = 2.4 eV on Ni)", "program": "dft", "known_error": "On oxides and halides with a U in our tests, it told rightly whether a magnet has a net moment or is an antiferromagnet in 158 of 184, missed measured ordered moments by 0.3 μB on average, and gave an order to 10 of 11 that really have none. Its competing phases and elements may have used any of our builds. Put on one zero, their energies agreed within 0.13 meV per atom in nine of ten, but about one magnetic run in fifty ended in another state."}, "notes": ["The moments are spins alone, and a site's is that within a sphere whose radius is about 0.4 of its atom's shortest bond.", "A label such as F2 counts that element's sites, in the structure's order.", "In our tests on five chlorides and bromides, the gap in r²SCAN with a U was up to 1.5 eV too narrow. We have tested no fluoride, whose gap may be several eV too narrow."], "caution": "Some of these results are doubtful; see the notes after them.", "values": {"magnetic_order": "antiferromagnetic", "kind_of_order_is_decided_in_this_method": true, "net_moment_μB_per_formula_unit": 0.0, "site_moments_μB": {"Ni": [1.75, -1.75], "F2": [0.03, -0.03]}, "list_of_orders": [{"order": "the ground state's order (spins opposed in all of the Ni–Ni pairs at 4.24 Å and all at 6.34 Å)", "energy_meV_per_magnetic_atom": -21}, {"order": "spins opposed in all of the Ni–Ni pairs at 4.24 Å and none at 6.34 Å", "energy_meV_per_magnetic_atom": -21}, {"order": "spins opposed in 2/3 of the Ni–Ni pairs at 4.24 Å and 1/3 at 6.34 Å", "energy_meV_per_magnetic_atom": -14.4}, {"order": "spins opposed in 2/3 of the Ni–Ni pairs at 4.24 Å and 2/3 at 6.34 Å", "energy_meV_per_magnetic_atom": -14.2}, {"order": "parallel spins", "energy_meV_per_magnetic_atom": 0}]}, "structure": {"cell": {"a": 6.149, "c": 7.575}, "sites": [["Cs", "1a", 0, 0, 0], ["Cs", "2d", "1/3", "2/3", 0.3244], ["Sr", "1b", 0, 0, 0.5], ["Ni", "2d", "1/3", "2/3", 0.8469], ["F", "3e", 0.5, 0, 0], ["F", "6i", 0.1812, 0.8188, 0.6888]], "relaxed_in": "r²SCAN+U (U = 2.4 eV on Ni)", "starting_structure": "a calculated one from the Alexandria database"}, "ground_state": {"method": "r²SCAN+U", "program": "dft", "energy_above_hull_meV_per_atom": 32}, "notes_on_the_results": {"notes": ["By their coarse meshes of k-points, the list's energies can be several meV off.", "Spins are opposed in all of the Ni–Ni pairs at 4.24 Å and in none at 6.15 Å. The spins form alternating (001) layers, 2.3 to 5.3 Å apart. The pairs that F bridges at over 140° are Ni–F–Ni at 4.24 Å (180°), all opposed.", "This is the lowest state found from nine collinear starts. The list's distances and energies, per Ni, are from rougher runs with fewer k-points, on the structure relaxed from parallel spins. With the full k-points, and relaxed only where that promised a gain, this state lies 21 meV per Ni below parallel spins. Relaxing this order promised next to no gain, so its structure is the one to which the parallel start relaxed. The list leaves out further states, from −7.4 up."]}}